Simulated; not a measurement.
{"formula": "SrHfPt2Al", "space_group": "I-4m2", "property": "relaxed structure and formation energy", "method": {"name": "r²SCAN", "program": "dft", "known_error": "On alloys and other crystals with few anions or none in our tests, it missed measured formation enthalpies by 0.05 eV per atom and volumes by 1.5% on average. Its competing phases and elements may have used any of our builds. Put on one zero, their energies agreed within 0.13 meV per atom in nine of ten, but about one magnetic run in fifty ended in another state."}, "notes": ["A learned potential took the relaxation's first steps, and DFT finished it. No distortion of lower symmetry was looked for, except any that an order of spins or orbitals brings, so the crystal may be unstable against one.", "The values with spin–orbit coupling rest on a further run, with no atom moved. All the others leave it out.", "The hull is built from a list of measured and predicted phases of these elements, in the same method. Most of those were relaxed by a learned potential and then loosely by DFT, which in a few left the potential's cell as it was.", "In our tests the cohesive energies of 22 transition metals missed by 0.4 eV per atom on average, and a compound carries its elements' errors in proportion.", "The states at the Fermi level are averaged over about 0.1 eV.", "The formation energy is relative to fcc Sr (ferromagnetic in r²SCAN, unlike the real metal; the moments lower that metal by about 8 meV per Sr atom), hcp Hf, fcc Pt and fcc Al.", "Our list of phases has no other structure of this formula, so none was compared."], "values": {"formation_energy_eV_per_atom": -0.997, "energy_above_hull_meV_per_atom": 68, "cohesive_energy_eV_per_atom": 5.62, "band_gap_eV": 0.0, "states_at_fermi_level_per_eV_per_atom": 0.72, "unenhanced_sommerfeld_coefficient_mJ_per_K2_per_mol_of_atoms": 1.7, "density_g_per_cm3": 10.53, "volume_Å3_per_atom": 21.55, "magnetic_order": "none", "formation_energy_with_spin_orbit_eV_per_atom": -0.99, "band_gap_with_spin_orbit_eV": 0.0, "states_at_fermi_level_with_spin_orbit_per_eV_per_atom": 0.67, "dimensions_of_bonding": 3, "is_polar": false, "nearest_neighbours_Å": {"Hf–Pt": 2.65, "Pt–Al": 2.65, "Sr–Pt": 3.33}, "neighbours": {"Sr": "8 Pt at 3.33 Å, 4 Hf at 3.63 Å and 4 Al at 3.63 Å", "Hf": "4 Pt at 2.65 Å, 4 Al at 3.03 Å and 4 Sr at 3.63 Å [distorted cuboctahedron]", "Pt": "2 Hf at 2.65 Å, 2 Al at 2.65 Å, 1 Pt at 2.76 Å and 4 Sr at 3.33 Å", "Al": "4 Pt at 2.65 Å, 4 Hf at 3.03 Å and 4 Sr at 3.63 Å [distorted cuboctahedron]"}, "lowest_mixture_of_other_formulas": [{"formula": "Sr2Pt2Al", "space_group": "C2/c", "share_of_atoms": 0.5, "formation_energy_eV_per_atom": -0.971, "structure_is_by_analogy": true}, {"formula": "HfPtAl", "space_group": "P-62c", "share_of_atoms": 0.3, "formation_energy_eV_per_atom": -1.118, "structure_is_from": "the Materials Project"}, {"formula": "HfPt", "space_group": "Cmcm", "share_of_atoms": 0.2, "formation_energy_eV_per_atom": -1.221, "structure_is_from": "the Materials Project"}], "energy_above_that_mixture_meV_per_atom": 68}, "structure": {"cell": {"a": 4.284, "c": 11.745}, "sites": [["Sr", "2a", 0, 0, 0], ["Hf", "2c", 0, 0.5, 0.25], ["Pt", "4e", 0, 0, 0.3823], ["Al", "2d", 0, 0.5, 0.75]], "relaxed_in": "r²SCAN", "before_relaxation": {"source": "a calculated one from the Alexandria database", "space_group": "I-4m2", "cell": {"a": 4.304, "c": 11.809}, "sites": [["Sr", "2a", 0, 0, 0], ["Hf", "2c", 0, 0.5, 0.25], ["Pt", "4e", 0, 0, 0.3823], ["Al", "2d", 0, 0.5, 0.75]]}}, "notes_on_the_results": {"notes": ["No lower state came from starting with parallel or opposed spins."]}, "run_times": {"relaxation_and_ground_state": ["The learned potential PET-MAD, first guess at the structure, which DFT may not use (5 atoms): 10 s on 4 vCPUs (AMD EPYC).", "r²SCAN single point, 8 runs: from 4 s (5 atoms, 288 k-points, light settings) to 18 s (10 atoms, 144 k-points, spin-polarised, light settings) on 4 vCPUs, summing to 80 s.", "r²SCAN single point (10 atoms, 144 k-points, spin-polarised, light settings): 12 s on 16 vCPUs (Intel Xeon).", "r²SCAN relaxation (5 atoms, 400 k-points, 5 steps): 14 s on 4 vCPUs (Intel Xeon).", "r²SCAN single point with band energies (5 atoms, 400 k-points, bands at 184 k-points): 12 s on 4 vCPUs (AMD EPYC).", "r²SCAN single point with density of states (5 atoms, 243 k-points, 1,944-point k-mesh for the density of states): 13 s on 4 vCPUs (AMD EPYC).", "r²SCAN+SOC single point with density of states (5 atoms, 243 k-points, 1,944-point k-mesh for the density of states): 26 s on 16 vCPUs (Intel Xeon).", "Together these used 19 vCPU-minutes."]}}